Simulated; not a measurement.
{"material": "amorphous Ta₆₄Y₃₁Ti₅ oxide", "family": "amorphous high-κ oxides", "design": {"base": "Ta", "second": "Y", "second_percent": 31, "third": "Ti", "third_percent": 5, "fourth": null, "fourth_percent": 0, "nitrogen": 0}, "nominal_atomic_percent": {"O": 68.4, "Ta": 20.22, "Ti": 1.58, "Y": 9.79}, "method": "One cell of this glass, which learned potentials quenched from the melt and DFT then relaxed. One cell's values scatter about the glass's. Springs kept the hot anions from pairing. So fast a quench leaves more disorder than a real glass has, and the composition may really crystallise or unmix. VASP then calculated the cells in r²SCAN+rVV10 at one k-point, without spin. A learned potential proposes how the ions follow a strain or a field, and directions in which it slides are pinned. That can leave one cell's modulus a fifth too high. The moduli are Voigt's averages, an upper bound. Neighbours are counted within 1.32 times the cation's usual distance to its three nearest anions, and their means are over the cations. The mean bond length averages each kind of bond's median. The formation energy is from the elements' crystals and molecules, with no correction. The electrons' responses are plain r²SCAN's. The spectrum is of independent electrons on a finer mesh, with the empty bands raised by HSE06's shift. Tauc's line is fitted where α is 30,000 to 200,000 per cm, and no gap is given where it ends well below the cells' lowest transitions. The index is at 633 nm, from ε∞ in a finite field, with that spectrum's dispersion.", "check_against_measurements": {"summary": "Against measurements on dense films and bulk glasses of oxides and oxynitrides, this method's mean error, and its root-mean-square error in a change, were: density 1% low and 5% (45 cases); Young's modulus 18% low and 21% (29 cases); index 1% high and 3% (34 cases); dielectric constant κ 3% low and 37% (76 cases); Tauc gap 13% low and 23% (31 cases, and 1 with no value). Over amorphous materials of all sorts, they were 1% high and 2% for 50 bond lengths, and 1% high and 13% for 53 coordination numbers. No formation energy or thermal conductivity was compared.", "properties": {"density": {"bar": "met", "least_change_taken_as_resolved": "12%"}, "Young's modulus": {"bar": "missed, with an error in a change of 21% (23% among films), against a bar of 11% and 64% for predicting no change", "least_change_taken_as_resolved": "26%"}, "refractive index": {"bar": "missed, with an error in a change of 4.1% among films, against a bar of 3.5% and 19% for predicting no change", "least_change_taken_as_resolved": "7%"}, "dielectric constant κ": {"bar": "missed, with an error in a change of 37% (45% among films), against a bar of 15% and 90% for predicting no change", "least_change_taken_as_resolved": "57%"}, "Tauc gap": {"bar": "missed, with an error in a change of 23%, against a bar of 9% and 39% for predicting no change", "least_change_taken_as_resolved": "26%"}, "mean bond length": {"bar": "missed, with an error in a change of 2.7% among films, against a bar of 2% and 22% for predicting no change", "least_change_taken_as_resolved": "4%"}, "mean coordination number": {"bar": "missed, with an error in a change of 13% (15% among films), against a bar of 10% and 69% for predicting no change", "least_change_taken_as_resolved": "17%"}}}, "atoms_in_the_cell": {"O": 67, "Ta": 20, "Ti": 1, "Y": 10}, "density_g_per_cm3": 7.016, "youngs_modulus_gpa": 91.952, "mean_coordination": 6.0, "mean_bond_length_angstrom": 2.087, "formation_energy_ev_per_atom": -3.301, "static_dielectric_constant": 16.995, "refractive_index": 2.056, "tauc_gap_ev": 4.766, "bulk_modulus_gpa": 66.99, "shear_modulus_gpa": 36.167, "electronic_dielectric_constant": 4.073, "hse06_gap_between_levels_at_gamma_ev": 4.807, "failures": [], "structure_from_the_learned_potential": {"cubic_cell_side_angstrom": 10.995, "positions_angstrom": {"O": [[0.564, 4.05, 8.402], [1.533, 6.763, 8.9], [3.3, 10.53, 2.808], [4.846, 3.22, 3.982], [2.652, 8.329, 1.132], [8.495, 6.627, 3.478], [7.296, 10.315, 5.28], [8.598, 8.761, 7.924], [9.475, 10.9, 0.177], [6.855, 6.745, 7.521], [1.258, 9.824, 10.277], [5.777, 6.474, 3.928], [10.93, 2.052, 6.635], [6.504, 9.147, 2.832], [10.04, 4.672, 2.809], [1.638, 4.772, 0.998], [4.863, 1.254, 6.303], [6.683, 0.685, 1.621], [7.292, 4.039, 3.373], [6.272, 6.072, 1.489], [2.525, 7.863, 4.078], [5.448, 3.345, 1.365], [9.95, 10.695, 5.601], [10.975, 6.961, 3.324], [8.377, 7.805, 1.219], [8.891, 4.571, 7.877], [7.977, 2.068, 7.151], [10.543, 1.802, 3.386], [5.821, 3.194, 7.863], [2.057, 0.927, 7.847], [3.706, 5.503, 5.506], [2.77, 3.134, 6.026], [2.48, 2.558, 3.025], [9.582, 6.768, 5.942], [4.436, 6.364, 7.743], [6.454, 4.886, 5.843], [10.304, 10.963, 8.26], [1.27, 0.06, 5.015], [6.704, 2.373, 10.213], [3.634, 8.841, 8.899], [7.31, 10.698, 9.978], [5.44, 0.363, 4.021], [3.896, 10.8, 0.421], [0.503, 5.178, 6.241], [1.362, 4.905, 3.985], [3.242, 2.507, 0.412], [6.054, 10.303, 7.588], [9.025, 10.307, 3.008], [9.28, 5.193, 0.453], [6.749, 4.954, 9.515], [0.179, 7.012, 0.733], [5.501, 8.303, 5.722], [3.289, 3.576, 8.574], [4.45, 1.219, 9.127], [7.916, 1.636, 4.122], [8.718, 2.388, 1.499], [0.83, 9.861, 2.858], [4.35, 5.732, 10.345], [9.562, 6.861, 9.28], [1.252, 0.849, 1.062], [0.293, 2.955, 10.896], [6.345, 8.098, 10.008], [9.022, 2.108, 9.638], [1.205, 9.32, 7.301], [3.729, 5.17, 2.818], [9.538, 3.957, 5.107], [3.512, 9.992, 5.7]], "Ta": [[7.194, 10.909, 3.344], [8.734, 6.914, 7.608], [8.029, 1.194, 0.075], [5.415, 10.201, 5.858], [5.572, 4.657, 2.64], [0.53, 0.276, 6.858], [3.678, 1.957, 7.638], [7.56, 3.241, 8.628], [9.701, 6.439, 1.711], [2.44, 9.652, 4.21], [5.644, 6.474, 9.3], [10.519, 5.608, 4.61], [10.575, 0.006, 3.793], [2.291, 10.123, 1.044], [5.389, 6.358, 5.967], [8.951, 3.091, 3.213], [2.962, 3.957, 4.343], [6.982, 7.343, 2.708], [1.844, 8.612, 8.885], [1.664, 2.898, 1.211]], "Ti": [[10.45, 3.792, 7.028]], "Y": [[4.802, 3.527, 10.188], [4.489, 1.428, 2.222], [2.421, 5.202, 7.466], [0.068, 0.957, 10.13], [8.542, 8.85, 10.267], [0.096, 5.219, 10.236], [1.979, 6.595, 2.27], [5.203, 10.196, 9.675], [8.295, 10.827, 7.214], [6.43, 2.758, 5.571]]}}, "structure_relaxed_by_dft": {"cubic_cell_side_angstrom": 11.003, "positions_angstrom": {"O": [[0.528, 4.031, 8.44], [1.528, 6.762, 8.916], [3.336, 10.524, 2.8], [4.857, 3.234, 3.993], [2.66, 8.318, 1.109], [8.476, 6.66, 3.473], [7.315, 10.334, 5.278], [8.613, 8.751, 7.933], [9.478, 10.946, 0.171], [6.853, 6.757, 7.527], [1.258, 9.829, 10.283], [5.788, 6.462, 3.925], [10.973, 2.065, 6.619], [6.48, 9.177, 2.849], [10.05, 4.692, 2.808], [1.633, 4.773, 1.013], [4.911, 1.231, 6.315], [6.711, 0.682, 1.609], [7.3, 4.04, 3.373], [6.251, 6.078, 1.476], [2.545, 7.857, 4.065], [5.45, 3.348, 1.375], [9.965, 10.751, 5.601], [10.981, 6.947, 3.342], [8.356, 7.824, 1.213], [8.854, 4.584, 7.873], [7.973, 2.063, 7.149], [10.566, 1.817, 3.335], [5.762, 3.153, 7.848], [2.096, 0.946, 7.806], [3.695, 5.516, 5.504], [2.83, 3.13, 6.05], [2.488, 2.548, 3.05], [9.613, 6.753, 5.968], [4.43, 6.358, 7.74], [6.447, 4.874, 5.859], [10.321, 10.997, 8.265], [1.277, 0.033, 5.005], [6.671, 2.365, 10.197], [3.663, 8.805, 8.909], [7.322, 10.71, 9.968], [5.457, 0.396, 4.02], [3.907, 10.807, 0.424], [0.521, 5.136, 6.271], [1.355, 4.878, 4.001], [3.223, 2.526, 0.436], [6.063, 10.288, 7.6], [9.042, 10.308, 3.016], [9.266, 5.217, 0.48], [6.699, 4.939, 9.492], [0.173, 7.033, 0.751], [5.521, 8.305, 5.713], [3.282, 3.582, 8.614], [4.441, 1.19, 9.151], [7.944, 1.645, 4.098], [8.688, 2.429, 1.473], [0.858, 9.874, 2.831], [4.328, 5.764, 10.362], [9.572, 6.857, 9.303], [1.278, 0.847, 1.057], [0.26, 2.963, 10.952], [6.368, 8.103, 10.01], [9.002, 2.148, 9.626], [1.221, 9.341, 7.329], [3.724, 5.16, 2.823], [9.538, 3.957, 5.101], [3.53, 10.001, 5.693]], "Ta": [[7.215, 10.927, 3.346], [8.741, 6.884, 7.626], [8.011, 1.212, 0.065], [5.432, 10.218, 5.858], [5.584, 4.672, 2.651], [0.559, 0.273, 6.861], [3.745, 1.984, 7.651], [7.529, 3.234, 8.62], [9.692, 6.474, 1.734], [2.461, 9.654, 4.198], [5.625, 6.497, 9.3], [10.546, 5.586, 4.637], [10.599, 0.016, 3.784], [2.296, 10.121, 1.042], [5.39, 6.363, 5.963], [8.971, 3.108, 3.192], [2.986, 3.964, 4.361], [6.963, 7.374, 2.687], [1.861, 8.606, 8.908], [1.642, 2.899, 1.258]], "Ti": [[10.445, 3.767, 7.054]], "Y": [[4.78, 3.557, 10.23], [4.483, 1.44, 2.222], [2.421, 5.189, 7.494], [0.064, 0.987, 10.128], [8.568, 8.867, 10.259], [0.079, 5.221, 10.274], [1.98, 6.596, 2.275], [5.213, 10.186, 9.686], [8.305, 10.819, 7.231], [6.453, 2.742, 5.542]]}}, "run_times": ["melt and quench on the learned potential PET-MAD-S 1.6, 6 runs (98 to 102 atoms): 4,743 to 9,169 s each on 4 vCPUs (AMD EPYC, Intel Xeon).", "r²SCAN+rVV10 relaxation in VASP, 6 runs (98 to 102 atoms): 341 to 1,419 s each on 16 vCPUs (AMD EPYC, Intel Xeon).", "r²SCAN response to a field in VASP, 4 runs (98 to 102 atoms): 1,081 to 5,008 s each on 16 vCPUs (AMD EPYC, Intel Xeon).", "r²SCAN response to a field in VASP (again, by damped steps, as the Born charges had missed their sum rule), 2 runs (101 to 102 atoms): 3,210 to 3,548 s each on 16 vCPUs (AMD EPYC, Intel Xeon).", "r²SCAN+rVV10 force constants in VASP, 4 runs (98 to 102 atoms): 648 to 1,280 s each on 16 vCPUs (AMD EPYC, Intel Xeon).", "r²SCAN+rVV10 elastic constants in VASP, 6 runs (98 to 102 atoms): 966 to 1,428 s each on 16 vCPUs (AMD EPYC, Intel Xeon).", "HSE06 levels in VASP, 4 runs (98 to 102 atoms): 157 to 485 s each on 16 vCPUs (AMD EPYC, Intel Xeon).", "r²SCAN optical spectrum in VASP, 4 runs (98 to 102 atoms): 543 to 829 s each on 16 vCPUs (Intel Xeon)."]}